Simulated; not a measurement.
{"formula": "Sc9HfIn2", "space_group": "P4/mmm", "property": "plasma frequency and Fermi velocity", "method": {"name": "r²SCAN", "program": "The DFT code and BoltzTraP2 26.3.1", "known_error": "In our tests on 28 metals, its plasma frequencies missed the measured ones by 13% in the median and were mostly too high, most of all in the magnets Fe and FeSn, at 1.7 and 2.6 times the measured."}, "notes": ["BoltzTraP2 interpolated the bands from 198 irreducible k-points. The sums over the Fermi surface are at 300 K, without spin–orbit coupling. The plasma frequency is Drude's, unscreened. All electrons are taken to have one mean free path λ, which isn't calculated. Correlations that make electrons heavier are left out.", "These are the figures of the magnetic order that is given, and can change much with that order.", "The remaining notes are on the crystal's structure and ground state.", "r²SCAN can give a metal moments that are too large, or that the real one lacks, and can choose the wrong order."], "structure": {"cell": {"a": 4.545, "c": 13.637}, "sites": [["Sc", "1a", 0, 0, 0], ["Sc", "2e", 0, 0.5, 0.5], ["Sc", "2g", 0, 0, 0.3381], ["Sc", "4i", 0, 0.5, 0.1666], ["Hf", "1c", 0.5, 0.5, 0], ["In", "2h", 0.5, 0.5, 0.3347]], "relaxed_in": "r²SCAN", "starting_structure": "a calculated one from the Alexandria database"}, "values": {"plasma_frequency_eV": 1.65, "rms_fermi_velocity_1e5_m_per_s": 1.83, "resistivity_times_mean_free_path_1e-16_ohm_m2": 36.7, "lowest_plasma_frequency_eV": 1.46, "highest_plasma_frequency_eV": 1.73, "resistivity_times_mean_free_path_along_best_axis_1e-16_ohm_m2": 31.9, "resistivity_times_mean_free_path_along_worst_axis_1e-16_ohm_m2": 52.9, "spin_polarisation_of_current_percent": -5}, "ground_state": {"method": "r²SCAN", "program": "dft", "energy_above_hull_meV_per_atom": 52, "magnetic_order": "ferromagnetic"}, "notes_on_the_results": {"notes": ["The plasma frequency is 1.73 eV in the ab plane and 1.46 along c, with a root mean square of 1.65.", "The resistivity times λ is 31.9 × 10⁻¹⁶ Ω m² in the ab plane and 52.9 along c, with a harmonic mean of 36.7.", "The mean plasma frequency is 1.14 eV for the majority spin and 1.20 eV for the minority spin, which add in squares. In these sums the two spins have 0.43 and 0.30 states per eV and atom, with root-mean-square velocities of 1.63 and 2.08 × 10⁵ m/s. With one relaxation time, the current's spin polarisation is 5%, in favour of the minority spin."]}, "run_times": {"this_property": ["r²SCAN single point with band energies, 5 runs (12 atoms, 324 k-points, spin-polarised): from 27 s (bands at 40 k-points) to 50 s (bands at 320 k-points) on 16 vCPUs (AMD EPYC), summing to 3.5 min.", "BoltzTraP2, band interpolation and Boltzmann transport, 3 runs (12 atoms): from 5 s (21 bands, 40 irreducible k-points) to 7 s (21 bands, 198 irreducible k-points) on 4 vCPUs (AMD EPYC), summing to 18 s.", "Together these used 56 vCPU-minutes."]}}